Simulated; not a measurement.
{"formula": "WCr2Ni9", "space_group": "P4/mmm", "property": "magnetic ground state among collinear orders", "method": {"name": "r²SCAN", "program": "dft", "known_error": "On metals of V to Ni other than oxides and halides in our tests, it told rightly whether a magnet has a net moment or is an antiferromagnet in 82 of 96, made strong magnets' net moments 14% too large on average, and gave moments to 13 of 22 that have no magnetic order. Its competing phases and elements may have used any of our builds. Put on one zero, their energies agreed within 0.13 meV per atom in nine of ten, but about one magnetic run in fifty ended in another state."}, "notes": ["The moments are spins alone, and a site's is that within a sphere whose radius is about 0.4 of its atom's shortest bond.", "A label such as Ni2 counts that element's sites, in the structure's order.", "The values with spin–orbit coupling rest on a further run, with no atom moved and the spins started along c. All the others leave it out.", "The polarisation is averaged over about 0.1 eV.", "Moments that are too large can reverse the polarisation's sign, as they do in iron.", "r²SCAN puts the magnetic metals Cr, Fe and Co too low in energy beside many of their compounds, so one that has been made can seem unstable, most of all where that element is among its competing phases.", "In our tests r²SCAN made most magnetic metals' net moments too large, a few by over half. A weak moment can be several times too large, and even a large one may not be real."], "caution": "Some of these results are doubtful; see the notes after them.", "values": {"magnetic_order": "ferromagnetic", "kind_of_order_is_decided_in_this_method": true, "net_moment_μB_per_formula_unit": 6.26, "magnetisation_T": 0.54, "site_moments_μB": {"W": 0.1, "Cr": 2.82, "Ni2": -0.1, "Ni3": -0.04, "Ni4": 0.07}, "spin_polarisation_at_fermi_level_percent": 90, "with_spin_orbit": {"sizes_of_spin_moments_μB": {"Cr": 2.81}, "net_spin_moment_μB_per_formula_unit": 6.23}, "without_it_on_the_same_k_points": {"sizes_of_spin_moments_μB": {"Cr": 2.82}, "net_spin_moment_μB_per_formula_unit": 6.25}, "list_of_orders": [{"order": "parallel spins", "energy_meV_per_magnetic_atom": 0}, {"order": "spins opposed in none of the Cr–Cr pairs at 3.41 Å, none at 3.57 Å and all at 7.24 Å", "energy_meV_per_magnetic_atom": 12.7}, {"order": "spins opposed in all of the Cr–Cr pairs at 3.41 Å, all at 3.57 Å and all at 7.24 Å", "energy_meV_per_magnetic_atom": 42}, {"order": "spins opposed in all of the Cr–Cr pairs at 3.41 Å, all at 3.57 Å and none at 7.24 Å", "energy_meV_per_magnetic_atom": 45}]}, "structure": {"cell": {"a": 3.569, "c": 10.645}, "sites": [["W", "1a", 0, 0, 0], ["Cr", "2g", 0, 0, 0.34], ["Ni", "1c", 0.5, 0.5, 0], ["Ni", "2e", 0, 0.5, 0.5], ["Ni", "2h", 0.5, 0.5, 0.3322], ["Ni", "4i", 0, 0.5, 0.1651]], "relaxed_in": "r²SCAN", "starting_structure": "a calculated one from the Alexandria database"}, "ground_state": {"method": "r²SCAN", "program": "dft", "energy_above_hull_meV_per_atom": 40}, "notes_on_the_results": {"notes": ["By their coarse meshes of k-points, the list's energies can be several meV off.", "This is the lowest state found from 14 collinear starts. The list's distances and energies, per Cr, are from rougher runs with fewer k-points, on the structure relaxed from parallel spins. With the full k-points, and relaxed only where that promised a gain, the best other state lies 10.9 meV per Cr higher. The list leaves out further states, from +78 up."]}}